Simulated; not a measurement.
{"formula": "UTiF7", "space_group": "P2_1", "property": "effective masses", "method": {"name": "r²SCAN+U without spin–orbit coupling or phonons, as the bare bands' conductivity masses, averaged over each edge's carriers at 300 K", "program": "The DFT code and BoltzTraP2 26.3.1"}, "notes": ["A carrier's mass is the harmonic mean over directions.", "The distance to the next band is the least at one k-point, among the states within 0.1 eV of the edge.", "A density-of-states mass is that of one band with both spins which would hold as many carriers.", "The moments are held in their order, which a real crystal may have lost at 300 K. Another order, even of nearly the same energy, can halve or double a heavy mass.", "Values are capped at 50 mₑ. A heavier mass is only rough, and the interpolation's noise can make it far too light.", "These masses can depend strongly on the U, and with the same U two codes differed by a quarter in one of our tests. Real carriers in such a crystal may hop as small polarons, which are left out.", "In reality an actinide's 5f bands are much changed by spin–orbit coupling and by correlation, which are left out, so the figures for any edge that is made of them are only a rough guide.", "Coordinates of k are in the reciprocal axes of the conventional cell.", "The remaining notes are on the crystal's structure and ground state.", "The ground state's moments on uranium are the spins alone, without the orbital moments that spin–orbit coupling brings. The real moments on uranium, and their order, may be quite different, or they may vanish.", "In our tests on five chlorides and bromides, the gap in r²SCAN with a U was up to 1.5 eV too narrow. We have tested no fluoride, whose gap may be several eV too narrow.", "r²SCAN+U can choose the wrong magnetic order, or give one to a crystal that really has none."], "caution": "Some of these results are doubtful; see the notes after them.", "structure": {"cell": {"a": 5.968, "b": 5.783, "c": 8.191, "beta": 101.35}, "sites": [["U", "2a", 0.1636, 0, 0.1982], ["Ti", "2a", 0.312, 0.0061, 0.7276], ["F", "2a", 0.0563, 0.7768, 0.7098], ["F", "2a", 0.0513, 0.6868, 0.0184], ["F", "2a", 0.0943, 0.2747, 0.7122], ["F", "2a", 0.276, 1.0019, 0.4908], ["F", "2a", 0.3567, 0.0107, 0.9652], ["F", "2a", 0.4415, 0.2615, 0.2522], ["F", "2a", 0.4368, 0.7396, 0.2649]], "relaxed_in": "r²SCAN+U (U = 1 eV on uranium and 1.4 eV on Ti)", "starting_structure": "a guess, made by putting other elements into another crystal's structure, and relaxing or resizing it with learned potentials"}, "values": {"electron_mass_mₑ": "over 50", "electron_masses_by_direction_mₑ": {"along b": "over 50", "at 3° from a": "over 50", "at 3° from the normal to the ab plane": "over 50"}, "electron_density_of_states_mass_mₑ": 24, "effective_density_of_conduction_states_at_300_K_per_cm3": 2.9e+21, "conduction_bottom_at": "Γ", "distance_to_the_next_conduction_band_of_its_spin_eV": 0.0, "distance_to_the_conduction_bottom_of_the_other_spin_eV": 0.9, "hole_mass_mₑ": 11, "hole_masses_by_direction_mₑ": {"along b": 5.1, "along a": 14, "normal to the ab plane": "over 50"}, "hole_density_of_states_mass_mₑ": 11, "effective_density_of_valence_states_at_300_K_per_cm3": 9.4e+20, "valence_top_at": "zone-boundary point k = (0.5, 0.5, −0.5)", "distance_to_the_next_valence_band_of_its_spin_eV": 0.0, "distance_to_the_valence_top_of_the_other_spin_eV": "over 3"}, "ground_state": {"method": "r²SCAN+U", "program": "dft", "energy_above_hull_meV_per_atom": 0, "magnetic_order": "ferromagnetic", "kind_of_order_is_decided_in_this_method": false}, "notes_on_the_results": {"notes": ["Electrons, whose edge lies at Γ: 60 mₑ along b, 110 at 3° from a and 420 at 3° from the normal to the ab plane, with a harmonic mean of 110. Their density-of-states mass, that of one band with both spins which would hold as many carriers as all their valleys do, is 24.0 mₑ. At the edge's own wavevector, the next band of its spin lies 0.05 eV higher. Among the states within 0.1 eV of the edge, that vertical distance falls to zero. The other spin's edge lies about 0.90 eV higher.", "Holes, whose edge lies at the zone-boundary point k = (0.5, 0.5, −0.5): 5.14 mₑ along b, 14.5 along a and over 9700 normal to the ab plane, with a harmonic mean of 11.4. Their density-of-states mass, that of one band with both spins which would hold as many carriers as all their valleys do, is 11.2 mₑ. Two bands of one spin meet at the edge, to within 5 meV. The other spin's edge lies about 4.32 eV lower.", "The gap of these bands, 0.91 eV, is well under HSE06's, 2.34, so their edges may be other states than the real ones, or have other shapes.", "The remaining notes are on the crystal's structure and ground state.", "The magnetic order is undecided, since the lowest states are too close to rank with confidence."], "on_the_method": {"known_error": "We have no test on magnets or on bands as narrow as its electrons' and holes', whose masses depend strongly on the functional and the U, and whose real carriers often hop as small polarons."}}, "run_times": {"this_property": ["r²SCAN+U single point with band energies, 5 runs (18 atoms, 160 k-points, spin-polarised): from 1.8 min (bands at 2 k-points) to 5.6 min (bands at 320 k-points) on 16 vCPUs (Intel Xeon), summing to 19 min.", "BoltzTraP2, band interpolation and Boltzmann transport (18 atoms, 8 bands, 255 irreducible k-points): 5 s on 4 vCPUs (AMD EPYC).", "Together these used 5.1 vCPU-hours."]}}